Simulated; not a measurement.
{"formula": "Cs3Ce3ThSe8", "space_group": "R-3m", "property": "magnetic ground state among collinear orders", "method": {"name": "r²SCAN+rVV10", "program": "dft", "known_error": "On compounds of Ce, Yb and the actinides in our tests, it told rightly whether a magnet has a net moment or is an antiferromagnet in 29 of 41, and gave moments to 30 of 43 that have no magnetic order. Its competing phases and elements may have used any of our builds. Put on one zero, their energies agreed within 0.13 meV per atom in nine of ten, but about one magnetic run in fifty ended in another state."}, "notes": ["The moments are spins alone, and a site's is that within a sphere whose radius is about 0.4 of its atom's shortest bond.", "The values with spin–orbit coupling rest on a further run, with no atom moved and the spins started along c. All the others leave it out. A small change in Ce's spin doesn't show that the coupling matters little.", "r²SCAN leaves the 4f electron of trivalent Ce at the Fermi level, which can make an insulator a metal. A partly filled 4f shell has several states in r²SCAN, and a calculation can end in one that is up to 0.1 eV per atom above the lowest.", "The moment on Ce is the spin alone, without the orbital moment, which opposes the spin and is usually larger."], "caution": "Some of these results are doubtful; see the notes after them.", "values": {"magnetic_order": "ferrimagnetic", "kind_of_order_is_decided_in_this_method": false, "net_moment_μB_per_formula_unit": 1.0, "magnetisation_T": 0.021, "site_moments_μB": {"Ce": [1.01, -1.01]}, "with_spin_orbit": {"sizes_of_spin_moments_μB": {"Ce": 1.0}, "net_spin_moment_μB_per_formula_unit": 0.99}, "without_it_on_the_same_k_points": {"sizes_of_spin_moments_μB": {"Ce": 1.01}, "net_spin_moment_μB_per_formula_unit": 1.0}, "list_of_orders": [{"order": "spins opposed in 2/3 of the Ce–Ce pairs at 4.36 Å and 1/3 at 8.79 Å", "energy_meV_per_magnetic_atom": -0.2}, {"order": "parallel spins", "energy_meV_per_magnetic_atom": 0}, {"order": "spins opposed in none of the Ce–Ce pairs at 4.36 Å and all at 8.79 Å", "energy_meV_per_magnetic_atom": 0.1}, {"order": "the ground state's order (spins opposed in 2/3 of the Ce–Ce pairs at 4.36 Å and 2/3 at 8.79 Å)", "energy_meV_per_magnetic_atom": 0.2}]}, "structure": {"cell": {"a": 8.729, "c": 25.248}, "sites": [["Cs", "9d", 0.5, 0, 0.5], ["Ce", "9e", 0.5, 0, 0], ["Th", "3a", 0, 0, 0], ["Se", "6c", 0, 0, 0.2702], ["Se", "18h", 0.163, 0.837, 0.0624]], "relaxed_in": "r²SCAN+rVV10", "starting_structure": "a calculated one from the Alexandria database"}, "ground_state": {"method": "r²SCAN+rVV10", "program": "dft", "energy_above_hull_meV_per_atom": 11}, "notes_on_the_results": {"notes": ["By their coarse meshes of k-points, the list's energies can be several meV off.", "The lowest orders that were compared lie within 1 meV per magnetic atom of each other, so in this method the crystal would order only below about 10 K, if at all, unless other pairs of spins couple more strongly.", "The magnetic order is undecided, since the lowest states are too close to rank with confidence. One of them has opposed spins and no net moment, and the values are for another. Spins are opposed in 2/3 of the Ce–Ce pairs at 4.36 Å.", "No state is clearly lower than this one, of those found from five collinear starts. The list's distances and energies, per Ce, are from rougher runs with fewer k-points, on the structure relaxed from parallel spins. With the full k-points, and relaxed only where that promised a gain, this state lies 0.2 meV per Ce below parallel spins. Relaxing this order promised next to no gain, so its structure is the one to which the parallel start relaxed. In the rougher runs, an opposed order at −0.2 meV per Ce has a gap in r²SCAN+rVV10 that is 0.05 eV wider than parallel spins'. The list leaves out the state without moments, which lies at +660.", "Beside the open 4f shell of trivalent Ce, the gap in r²SCAN+rVV10 usually opens at the 4f levels, and one of this size was typically a third of HSE06's in our tests."]}}